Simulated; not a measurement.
{"formula": "KGaH2", "space_group": "Cmcm", "property": "Bader charges", "method": {"name": "r²SCAN, with Bader's analysis of the density", "program": "our DFT code", "known_error": "In our tests on over 100 crystals, our DFT code's and VASP's mean charges of an element differed by 0.01 e in the median, and by about 0.3 e at most, in perchlorates, where our DFT code's match a calculation with all the electrons."}, "notes": ["A Bader charge is not an oxidation state: in a salt it's usually smaller, and in an alloy it also counts how the atoms share the space.", "Our own script averages the atoms' charges, and gives any maximum of the density on a bond between two like atoms of a non-metal or metalloid to those atoms.", "The remaining notes are on the crystal's structure and ground state.", "The gap in r²SCAN is typically 20 to 30% too narrow, by our tests."], "structure": {"cell": {"a": 5.39, "b": 11.803, "c": 4.522}, "sites": [["K", "4c", 0, 0.1478, 0.25], ["Ga", "4c", 0, 0.4511, 0.25], ["H", "8g", 0.2291, 0.3599, 0.25]], "relaxed_in": "r²SCAN", "starting_structure": "a calculated one from the Materials Cloud three-dimensional crystals database, as copied in the data set Massive Atomic Diversity"}, "values": {"mean_charges_e": {"K": 0.82, "Ga": 0.25, "H": -0.53}, "mean_basin_volumes_Å3": {"K": 22.4, "Ga": 23.3, "H": 13.1}}, "ground_state": {"method": "r²SCAN", "program": "our DFT code", "energy_above_hull_meV_per_atom": 0, "magnetic_order": "none"}, "run_times": {"this_property": ["Our DFT code, r²SCAN single point with Bader charges (8 atoms, 256 k-points): 7 s on 4 vCPUs (AMD EPYC)."]}}